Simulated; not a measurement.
{"formula": "NaLiRuCl6", "space_group": "P-31c", "property": "Mössbauer parameters", "of": {"nucleus": "99Ru"}, "method": {"name": "r²SCAN", "program": "dft", "known_error": "In our tests its isomer shifts missed 11 measured ones by 0.06 mm/s on average, of a range of 1.9."}, "notes": ["The parameters are for atoms at rest. Velocities are for the γ ray of 89.4 keV. The coupling is eQVzz, for the excited level's tabulated quadrupole moment Q of +231 mb (Stone, IAEA, INDC(NDS)-0833, 2021).", "The hyperfine field rests on the calculated magnetic order, leaves out its orbital and dipolar parts, which can be as large, and isn't given as a value. In our tests on two oxides, with parallel spins, it was 0.9 and 2.9 times the measured one.", "The isomer shift is against Ru metal, from the density at the nucleus by a straight line that is fitted to the measured shifts of 11 sites. Four of those are complex ions, which we calculated in salts of our own choice. We haven't compared this nucleus's calculated couplings with measured ones.", "The gradients are those of the magnetic state, whose order, uneven filling of the orbitals or slight distortion can give a site a gradient or an asymmetry that the structure's symmetry forbids.", "The gradient at Ru depends on how its open d shell is filled, which spin–orbit coupling, left out here, can change. In our tests on four salts of Fe with nearly degenerate d orbitals, the splittings were mostly 1.6 to 3 times too large.", "The remaining notes are on the crystal's structure and ground state.", "r²SCAN can choose the wrong magnetic order, or give one to a crystal that really has none."], "caution": "The crystal's structure or ground state is in some doubt; see the notes after the results.", "structure": {"cell": {"a": 6.315, "c": 11.975}, "sites": [["Na", "2b", 0, 0, 0], ["Li", "2c", "1/3", "2/3", 0.25], ["Ru", "2d", "2/3", "1/3", 0.25], ["Cl", "12i", 0.0233, 0.3717, 0.6373]], "relaxed_in": "r²SCAN", "starting_structure": "a calculated one from the Alexandria database"}, "values": {"sites": {"Ru": {"isomer_shift_mm_per_s": -0.4, "quadrupole_coupling_mm_per_s": 1.61, "Vzz_1e21_V_per_m2": 20.8, "asymmetry": 0.02, "Vzz_axis": "at 41° to its shortest bond (to Cl)", "contact_hyperfine_field_T": null}}}, "ground_state": {"method": "r²SCAN", "program": "dft", "energy_above_hull_meV_per_atom": 15, "magnetic_order": "antiferromagnetic"}, "notes_on_the_results": {"notes": ["At Ru the calculation gives a contact hyperfine field of size 32.9 T.", "By Löwdin's projections, Ru's d orbitals hold 6.52 electrons, and dxy + dx²−y² − (dxz + dyz)/2 − dz² is +0.59, with z along the axis of Vzz. These counts move charge from anions to cations, so they compare only between sites with like neighbours, and to about 0.03 electron. A positive imbalance makes Vzz more positive, but uneven p orbitals, which aren't counted, often outweigh it.", "The remaining notes are on the crystal's structure and ground state.", "A distortion to a lower symmetry strains the crystal by up to 0.3% and shifts atoms by up to 0.02 Å, which is averaged out in the structure that is given.", "Without a U, the gap in r²SCAN of a compound with moments on an open d shell can be several times too narrow.", "The ground state leaves out spin–orbit coupling, which is strong on Ru, and can change or remove the moments, and with them the order and any gap."]}, "run_times": {"this_property": ["r²SCAN single point with electric field gradients (36 atoms, 54 k-points, spin-polarised): 68 s on 16 vCPUs (Intel Xeon).", "r²SCAN single point (36 atoms, 54 k-points, spin-polarised): 68 s on 16 vCPUs (AMD EPYC).", "Together these used 36 vCPU-minutes."]}}